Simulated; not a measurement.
{"formula": "MgIr2In2", "space_group": "Immm", "property": "orbital make-up of the electronic states", "method": {"name": "r²SCAN, with Löwdin's projections of the states", "program": "our DFT code", "known_error": "In our tests on 61 crystals, our DFT code and VASP agreed within 0.05 eV on a centre and 1 point on a share nine times in ten, but another choice of orbitals often changes a share by 10 to 60% of itself, and typically moves a centre by 0.1 eV, or by 0.3 for an early metal's d and 0.7 for a metal's p."}, "notes": ["Our DFT code projects the states on free atoms' orbitals, made orthogonal by Löwdin's method, and our own script averages over energy, so counts and shares are approximate.", "A shell's centre is the mean energy of the middle 80% of its filled states, over all its element's atoms, and its marks are the means around their 10% and 90% points. Its count includes its share of the bonds, so a formally empty shell has one too.", "Energies are from the Fermi level, and states are counted down to −12 eV, or −17 for In 5s and In 5p. A shell may have gaps between its marks, so its centre is a mean and needn't be a level. Weight in a distant band can pull a mark far out, and the centre too.", "Densities of states are of both spins, and are converged to about 5%, except beside narrow peaks and in dips. Those at the Fermi level are averaged over about 0.1 eV, so beside a steep edge they take in its tail.", "The rest of the states lies in shells that aren't named, such as most elements' outer s, or in no orbital, as between the atoms. Most metals' empty p shells aren't projected on, so their neighbours' counts and shares take in part of that weight.", "These states are calculated without spin–orbit coupling, which would split In 5p and Ir 5d."], "values": {"filled_shells": {"Ir 5d": {"electrons_per_atom": 8.3, "centre_eV": -2.39, "lower_mark_eV": -4.4, "upper_mark_eV": -0.9}, "In 5s": {"electrons_per_atom": 1.2, "centre_eV": -6.15, "lower_mark_eV": -8.7, "upper_mark_eV": -2.3}, "In 5p": {"electrons_per_atom": 2.2, "centre_eV": -3.68, "lower_mark_eV": -7.2, "upper_mark_eV": -1.0}}, "states_at_the_fermi_level_per_eV_per_atom": 0.32, "mean_states_per_eV_per_atom_in_ranges_from_the_fermi_level": {"−1.5 to 0 eV": 0.74, "−0.3 to 0 eV": 0.33, "0 to 0.3 eV": 0.32, "0 to 1.5 eV": 0.29}, "shares_at_the_fermi_level_percent": {"Ir 5d": 52, "In 5p": 32, "In 5s": 6, "the rest": 10}, "states_at_the_fermi_level_per_eV_per_atom_of_its_element": {"Ir 5d": 0.41, "In 5s": 0.045, "In 5p": 0.25}}, "structure": {"cell": {"a": 4.196, "b": 5.787, "c": 7.469}, "sites": [["Mg", "2a", 0, 0, 0], ["Ir", "4h", 0, 0.224, 0.5], ["In", "4j", 0.5, 0, 0.2987]], "relaxed_in": "r²SCAN", "starting_structure": "a calculated one from the Alexandria database"}, "ground_state": {"method": "r²SCAN", "program": "our DFT code", "energy_above_hull_meV_per_atom": 27, "magnetic_order": "none"}, "notes_on_the_results": {"notes": ["Within 1.5 eV of the Fermi level the density of states, per eV and atom and averaged over about 0.1 eV, is highest (1.53) at the lower end of that range. Within 1.5 eV of the Fermi level it is lowest (0.25) at +1.10 eV."]}, "run_times": {"this_property": ["Our DFT code, r²SCAN single point with density of states (5 atoms, 11×11×11 k-mesh, 19×19×19 k-mesh for the density of states): 21 s on 16 vCPUs (AMD EPYC)."]}}